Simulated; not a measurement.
{"formula": "La4InSbS9", "space_group": "P4_12_12", "property": "a calculation that gave no result", "of": "relaxed structure and ground state", "method": {"name": "r²SCAN", "program": "ABINIT 10.8.3", "in_general": "The crystal is relaxed with density functional theory in ABINIT, a plane-wave PAW code, using r²SCAN, a meta-GGA functional, with spin. DFT starts from a learned potential's guess (PET-MAD or PET-OMat) where that lies near the starting structure, and from the starting structure too where the guess goes far. A few collinear magnetic orders are tried wherever a moment survives, and the relaxation keeps the starting symmetry unless such an order lowers it. All this is at 0 K, for perfectly ordered crystals, without zero-point energy, spin–orbit coupling, a Hubbard U or long-range dispersion forces. ABINIT's PAW files are the JTH set, which was made with PBE."}, "notes": ["Its times may leave out other runs that it had begun."], "structure": {"relaxed_in": null, "starting_structure": "a measured one from the Crystallography Open Database", "before_relaxation": {"space_group": "P4_12_12", "cell": {"a": 10.273, "c": 28.312}, "sites": [["La", "8b", 0.003, 0.2319, 0.1991], ["La", "8b", 0.0104, 0.3518, 0.0524], ["La", "8b", 0.0558, 0.729, 0.9082], ["La", "8b", 0.0597, 0.2759, 0.9116], ["In", "8b", 0.0129, 0.7966, 0.0472], ["Sb", "8b", 0.0072, 0.1386, 0.6942], ["S", "4a", 0.1834, 0.1834, 0], ["S", "4a", 0.8107, 0.8107, 0], ["S", "8b", 0.002, 0.6059, 0.0987], ["S", "8b", 0.0032, 0.4964, 0.7182], ["S", "8b", 0.0053, 0.986, 0.1022], ["S", "8b", 0.0075, 0.1763, 0.7883], ["S", "8b", 0.017, 0.8143, 0.8001], ["S", "8b", 0.1757, 0.7026, 0.6264], ["S", "8b", 0.1895, 0.2988, 0.1275], ["S", "8b", 0.194, 0.7945, 0.5035]]}}, "notes_on_the_results": {"notes": ["It was stopped before it finished."]}, "run_times": {"this_calculation": ["The learned potential PET-MAD, first guess at the structure, which DFT may not use (120 atoms): 14 s on 4 vCPUs (Intel Xeon).", "ABINIT, r²SCAN single point, unfinished (120 atoms, 4 k-points, spin-polarised, light settings): 8.0 h on 32 vCPUs (AMD EPYC).", "Together these used 256 vCPU-hours."]}}